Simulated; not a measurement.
{"formula": "MgNi3C", "space_group": "Pm-3m", "property": "sound speeds, the Debye temperature, and rough estimates of the thermal conductivity", "method": {"name": "Christoffel's equation for sound, starting from the crystal as relaxed in vdW-DF3-opt2", "program": "VASP 6.6.1", "run_in": "vdW-DF3-opt2", "by_quantity": ["Debye temperature, longitudinal speed of sound, transverse speed of sound: vdW-DF3-opt2, from the elastic constants"], "in_general": "The elastic constants, from strained cells in the ground state's own method, give the speeds and the Debye temperature. Cahill's model gives the conductivity of a glass, and Slack's formula a rough one for the crystal, with no scattering calculated and the anharmonicity guessed from Poisson's ratio. In our test on 51 measured crystals, with r²SCAN's elastic constants, Slack's was typically off by a factor of 2.6, either way. The ground state's own program gives the stresses. Our own scripts fit the elastic constants to them, and apply the published formulas."}, "values": {"longitudinal_sound_speed_of_a_polycrystal_in_km/s": 6.3, "shear_sound_speed_of_a_polycrystal_in_km/s": 2.93, "Debye_mean_of_the_sound_speeds_in_km/s": 3.2, "highest_sound_speed_in_any_direction_in_km/s": 7.13, "lowest_sound_speed_in_any_direction_in_km/s": 2.29, "acoustic_impedance_of_a_polycrystal_in_MRayl": 40.6, "Debye_temperature_from_the_elastic_constants_in_K": 429, "least_lattice_thermal_conductivity_at_300_K_by_Cahill's_model_in_W/(m_K)": 1.14, "lattice_thermal_conductivity_at_300_K_by_Slack's_formula_in_W/(m_K)": null}, "structure": {"cell": {"a": 3.797}, "sites": [["Mg", "1a", 0, 0, 0], ["Ni", "3c", 0, 0.5, 0.5], ["C", "1b", 0.5, 0.5, 0.5]], "relaxed_in": "vdW-DF3-opt2", "starting_structure": "a calculated one from the Materials Project"}, "notes_on_the_results": {"notes": ["Sound, from the elastic constants by VASP's vdW-DF3-opt2: in a polycrystal 6.30 km/s lengthwise and 2.93 in shear, from a bulk modulus of 182 GPa, a shear modulus of 55.4 GPa and a density of 6.44 g/cm³. Its acoustic impedance is 40.6 MRayl.", "The three waves' speeds in km/s are 7.13, 2.29 and 2.29 along a. Over all directions they range from 2.29 to 7.13.", "Debye temperature: 429 K, from a mean speed of 3.20 km/s, which is over the single crystal's directions and weights the slowest waves most.", "Cahill's model gives 1.14 W/(m K) at 300 K for the conductivity that its lattice would have as a glass, which is roughly the least that it could have.", "In vdW-DF3-opt2 it is a metal, whose electrons carry and scatter heat, so Slack's estimate is left out."]}, "run_times": {"this_calculation": ["The learned potential PET-OMat, finite-difference Hessian to precondition DFT's relaxation, 2 runs (5 atoms): 1 s each on 4 vCPUs (AMD EPYC).", "VASP, vdW-DF3-opt2 relaxation in a fixed cell for the elastic constants, 2 runs (5 atoms, 18×18×18 k-mesh, 1 step): 5.5 min each on 16 vCPUs (Intel Xeon).", "Together these used 2.9 vCPU-hours."]}}